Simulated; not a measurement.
{"material": "amorphous Hf₅₉Nb₂₃Al₁₈ oxide", "nominal_atomic_percent": {"Al": 5.95, "Hf": 19.5, "Nb": 7.6, "O": 66.94}, "how_its_cells_were_made": "The learned potential PET-MAD-S 1.6 cooled 6 melts of about 103 atoms (starting temperature 4100 to 4500 K) at 91 to 98 K/ps, with its pressure corrected to DFT's, to 45% of their starting temperature, and then to 300 K in a few ps. VASP, in r²SCAN+rVV10 without spin, then relaxed each glass's atoms and volume at 0 K. Springs kept the hot anions from pairing. So fast a quench leaves more disorder than a real glass has, and the composition may really crystallise or unmix.", "cell": "Number 1 of 6. One cell's values scatter about the glass's.", "atoms_in_the_cell": {"Al": 6, "Hf": 20, "Nb": 8, "O": 69}, "structure": {"method": "A learned potential's quench, last relaxed in r²SCAN+rVV10 by our DFT code.", "cubic_cell_side_angstrom": 10.652, "positions_angstrom": {"Al": [[9.39, 9.19, 10.59], [10.46, 5.51, 8.35], [8.16, 5.37, 10.32], [3.48, 7.9, 1.22], [10.61, 6.51, 5.94], [6.07, 0.47, 7.12]], "Hf": [[4.95, 5.64, 10.11], [9.79, 1.53, 1.23], [1.62, 10.24, 0.42], [5.43, 6.58, 3.03], [8.64, 8.65, 6.94], [1.79, 7.87, 3.95], [1.84, 3.05, 9.65], [1.09, 6.57, 0.1], [6.58, 3.53, 1.67], [7.58, 5.69, 4.94], [7.24, 3.74, 8.04], [7.14, 1.2, 9.92], [9.18, 6.43, 2.11], [2.18, 2.11, 6.44], [4.79, 7.76, 6.72], [1.07, 8.49, 7.97], [9.85, 1.16, 7.42], [4.41, 10.22, 4.58], [5.65, 3.05, 4.64], [1.12, 1.21, 3.8]], "Nb": [[6.16, 9.63, 2.08], [3.6, 10.35, 8.81], [3.77, 1.92, 1.39], [3.85, 4.65, 7.35], [6.51, 8.36, 9.47], [0.47, 4.43, 3.57], [9.64, 9.41, 3.13], [8.06, 0.93, 4.71]], "O": [[8.02, 2.29, 0.79], [3.49, 9.37, 0.07], [1.77, 8.32, 1.66], [9.34, 4.92, 3.89], [0.55, 5.53, 1.98], [3.0, 0.97, 4.77], [6.76, 8.01, 7.48], [5.25, 9.72, 6.31], [6.16, 1.99, 8.13], [4.87, 7.46, 8.94], [9.61, 6.43, 0.1], [7.3, 2.3, 3.5], [7.81, 0.06, 6.88], [6.92, 6.68, 10.26], [4.69, 2.82, 2.86], [5.32, 5.2, 1.4], [10.45, 10.25, 1.45], [3.37, 6.26, 6.69], [9.98, 7.28, 7.73], [7.5, 6.82, 3.18], [10.58, 4.96, 6.7], [8.85, 7.03, 5.63], [6.02, 1.12, 5.31], [5.61, 5.14, 7.96], [8.56, 2.22, 8.63], [6.64, 9.85, 0.2], [8.93, 0.25, 10.29], [3.6, 1.03, 7.49], [2.33, 0.76, 2.09], [8.35, 8.7, 9.17], [3.36, 8.64, 4.99], [10.17, 9.85, 7.59], [3.47, 7.04, 2.94], [6.28, 4.67, 3.58], [6.69, 4.14, 10.07], [1.68, 10.26, 9.0], [4.12, 3.38, 5.93], [8.81, 8.43, 1.5], [0.88, 1.93, 8.13], [1.36, 6.63, 8.78], [8.94, 2.09, 5.76], [2.74, 3.33, 0.95], [5.57, 1.97, 0.55], [5.65, 10.28, 8.75], [0.26, 2.78, 2.5], [9.7, 0.89, 3.43], [5.74, 6.61, 5.22], [0.61, 1.03, 5.8], [0.68, 1.62, 0.05], [0.38, 8.59, 10.17], [5.32, 7.92, 1.32], [7.74, 10.37, 2.76], [8.16, 4.82, 1.39], [3.16, 6.48, 0.21], [4.83, 0.18, 2.54], [2.19, 3.77, 7.62], [1.53, 3.16, 4.63], [5.71, 8.72, 3.68], [3.17, 8.83, 7.71], [8.78, 9.65, 4.9], [7.03, 4.0, 6.0], [0.86, 9.77, 3.77], [0.62, 4.58, 9.83], [1.19, 5.95, 4.53], [0.97, 7.99, 5.95], [10.27, 7.66, 3.45], [3.72, 4.24, 9.34], [8.73, 4.99, 8.69], [3.21, 1.19, 10.21]]}}, "density": {"method": "The volume that VASP's r²SCAN+rVV10 gave after the learned potential's quench.", "known_error": "It was 4% from the measured density (root mean square) in 45 oxide glasses and dense films.", "g_per_cm3": 7.66}, "thermal_conductivity": {"method": "Calculated by the harmonic theory of Allen and Feldman, in r²SCAN+rVV10 without spin, by our plane-wave PAW DFT code. That relaxed the cell's atoms again at its volume, to 0.003 eV/Å, and found its force constants by perturbation theory, at 500 eV and Γ. They were interpolated to 4×4×4 wavevectors, with the long-ranged forces of the Born charges. A mode's diffusivity sums its couplings to the others by the heat flux, and we gave that sum's delta function a Gaussian's standard deviation of 1.2 meV, which is four spacings of the lower half of the modes. The modes have Bose–Einstein statistics, and the structure is frozen at every temperature. Anharmonicity, the long free paths of sound waves, any electrons' heat and a film's interfaces are left out.", "known_error": "It usually reads low, and it failed its check on films. For about 55 bulk oxide glasses at room temperature, it gave a median 0.8 of the measured value, and 0.65 to 1.1 for eight in ten. About a quarter of those were measured as diffusivities, which we multiplied by our own heat capacities. For 19 oxide and nitride films the median was 0.8 too, but that range was 0.5 to 1.6, and it predicted the changes between one laboratory's films no better than assuming none. In–Zn and In–Ga–Zn oxides read 0.45 to 0.75, and no oxide of Hf or Zr could be checked. Other temperatures are nearly unchecked, and the cold values can be much lower still, as Si₃N₄'s was at 100 K.", "at_300_k_w_per_m_k": 0.856, "along_x_y_and_z_at_300_k_w_per_m_k": [0.851, 0.808, 0.909], "by_temperature_w_per_m_k": {"100 K": 0.386, "150 K": 0.554, "200 K": 0.685, "250 K": 0.784, "300 K": 0.856, "400 K": 0.949, "500 K": 1.0, "600 K": 1.03}}, "dielectric_response": {"method": "Perturbation theory in r²SCAN+rVV10 by our DFT code, on a shifted 2×2×2 mesh, with the ions' part from the harmonic modes at Γ. One soft mode can dominate that part in a cell.", "known_error": "These weren't themselves checked against measurements. In 356 oxide cells both constants were a median 2% above those of a method in VASP, whose static constant erred by about 25% against measured oxides. That one was 1.6 to 1.8 times too high for five of nine films with much La or Zr, and only 0.4 to 0.6 of the four highest measured constants, those of Nb₂O₅, SrTa₂O₆, LaLuO₃ and a bismuth borate.", "electronic_dielectric_constant": 4.5, "static_dielectric_constant": 20.0, "mean_born_charges_e": {"Al": 3.04, "Hf": 5.16, "Nb": 5.71, "O": -2.42}}, "run_times": ["r²SCAN+rVV10 relaxation, perturbation theory with a field and Allen–Feldman sums in our DFT code (103 atoms): 836 s on 16 vCPUs (AMD EPYC)."]}